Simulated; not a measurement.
{"formula": "PtSe2", "space_group": "P-3m1", "property": "a first look at the phonon spectrum and its stability", "method": {"name": "harmonic phonons in a learned potential, starting from the crystal as relaxed in r²SCAN+rVV10", "program": "the learned potential PET-MAD", "settings": {"potential": "PET-MAD"}, "run_in": "PET-MAD", "by_quantity": ["standard entropy: PET-MAD, harmonic, on a structure that the potential relaxed and DFT didn't, at 298 K", "heat capacity: PET-MAD, harmonic, at constant volume, on a structure that the potential relaxed and DFT didn't, at 298 K", "highest phonon at Γ without LO–TO splitting: PET-MAD, harmonic, on a structure that the potential relaxed and DFT didn't"], "in_general": "The potential, and not DFT, relaxes the crystal. Force constants come from moving each atom in a supercell. A potential has no electric fields or spins, so the LO–TO splitting is missing. In PET-MAD, 14 of 217 non-magnetic crystals known at room temperature have imaginary modes, and nine in ten of the stable ones' entropies lie within 8% of measured ones (CRC Handbook; Robie and Hemingway, 1995). The potential gives the forces, and no DFT is run. Our own scripts relax the crystal, and find the force constants and frequencies at the calculated wavevectors. phonopy interpolates, and the scripts sum over its modes.", "caveats": ["PET-MAD learned no dispersion forces, so the low modes that move whole layers, chains or molecules are unsure."]}, "notes": ["Dispersion: every mode's frequency in cm⁻¹ along three lines from Γ, in the reciprocal axes of the conventional cell, up to the wave that doubles the primitive cell. A point with * is interpolated."], "structure": {"cell": {"a": 3.729, "c": 5.271}, "sites": [["Pt", "1a", 0, 0, 0], ["Se", "2d", "1/3", "2/3", 0.2464]], "relaxed_in": "r²SCAN+rVV10", "starting_structure": "a measured one from the Crystallography Open Database"}, "values": {"has_no_imaginary_phonon_by_a_learned_potential": true, "lowest_optical_phonon_at_Γ_(negative_if_imaginary)_by_a_learned_potential_in_cm⁻¹": 159, "highest_phonon_at_Γ_without_the_LO_shift_by_a_learned_potential_in_cm⁻¹": 222, "lowest_phonon_among_the_waves_that_double_the_cell_(negative_if_imaginary)_by_a_learned_potential_in_cm⁻¹": 23, "most_imaginary_phonon_(negative_or_0_if_there_is_none)_by_a_learned_potential_in_cm⁻¹": 0, "top_of_the_phonon_spectrum_by_a_learned_potential_in_cm⁻¹": 229, "mean_phonon_frequency_by_a_learned_potential_in_cm⁻¹": 157, "ratio_of_the_lowest_phonon_gap's_upper_edge_to_its_lower_(1_if_there_is_no_gap)_by_a_learned_potential": 1, "zero-point_energy_by_a_learned_potential_in_meV_per_atom": 29.2, "vibrational_entropy_at_298_K_by_a_learned_potential_in_J/(K·mol_of_atoms)": 35.1, "harmonic_heat_capacity_at_298_K_by_a_learned_potential_in_J/(K·mol_of_atoms)": 23.7}, "notes_on_the_results": {"notes": ["Harmonic phonons in the learned potential PET-MAD, which learned r²SCAN, from moving each atom in a supercell at least 17 Å across. The potential itself relaxed the crystal, to 22.40 Å³ per atom, and every value here is for that structure, which DFT didn't relax. PET-MAD learned no dispersion forces, so the low modes that move whole layers, chains or molecules are unsure.", "Stability: no mode is imaginary at the wavevectors that were calculated, and the interpolation finds none between them, though it can miss a weak instability to a uniform strain.", "At Γ the optical modes are at 159 (×2), 198, 215 (×2) and 222 cm⁻¹. The whole spectrum's top is 229 cm⁻¹.", "On the zone's boundary, where a wave doubles the cell, the lowest mode at each point is 23 cm⁻¹ at A, 82 cm⁻¹ at L and 86 cm⁻¹ at M. The softest has 58% of its kinetic energy on Pt and 42% on Se, and moves the atoms mostly perpendicular to c.", "The spectrum has no gap wider than 6 cm⁻¹.", "The mean frequency is 157 cm⁻¹. By element it is 137 for Pt and 167 for Se. At 298 K the root-mean-square displacement along one axis, averaged over all directions, is 0.085 Å for Pt and 0.094 Å for Se.", "The zero-point energy is 29.2 meV per atom, and the vibrational free energy, with it, is −27 meV per atom at 298 K, −166 at 600 K and −410 at 1000 K. At 298 K the entropy is 35.1 and the heat capacity at constant volume 23.7 J/(K·mol of atoms), which is 95% of 3R. These leave out anharmonicity, thermal expansion and any part of the electrons or spins.", "Along (ζ, 0, 0), ζ = 0: 0 (×3), 159 (×2), 198, 215 (×2), 222; ζ = 1/8*: 19, 29, 49, 161, 169, 197, 212, 213, 218; ζ = 1/4*: 44, 59, 94, 164, 184, 195, 206, 208, 214; ζ = 3/8*: 71, 86, 129, 158, 177, 193, 203, 209, 211; ζ = 1/2: 86, 99, 151, 152, 161, 195, 199, 211, 211.", "Along (ζ, ζ, 0), ζ = 0: as above; ζ = 1/6: 47, 75, 103, 171, 180, 195, 203, 206, 212; ζ = 1/4*: 73, 111, 131, 169, 173, 192, 196, 203, 206; ζ = 1/3: 83, 131 (×2), 169 (×2), 194, 195 (×2), 201; ζ = 1/2: 86, 99, 151, 152, 161, 195, 199, 211, 211.", "Along (0, 0, ζ), ζ = 0: as above; ζ = 1/8*: 8 (×2), 12, 158 (×2), 197, 216 (×2), 223; ζ = 1/4*: 16 (×2), 24, 157 (×2), 195, 219 (×2), 226; ζ = 3/8*: 21 (×2), 32, 157 (×2), 193, 221 (×2), 228; ζ = 1/2: 23 (×2), 35, 157 (×2), 192, 222 (×2), 229."]}, "run_times": {"this_calculation": ["The learned potential PET-MAD, relaxation, and finite-displacement phonons in a supercell (216 atoms, 18 displacements): 21 s on 4 vCPUs (AMD EPYC).", "phonopy, phonon spectrum and thermal properties from given force constants (3 atoms): 2 s on 4 vCPUs (AMD EPYC).", "phonopy, phonon dispersion from given force constants (3 atoms): 1 s on 4 vCPUs (AMD EPYC).", "Together these used 96 vCPU-seconds."]}}